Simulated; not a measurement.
{"material": "amorphous SiO₂/largely crystalline HfO₂ with an oxide layer of 50% Be and 50% Ge", "family": "dipole layers between amorphous silica and largely crystalline hafnia", "design": {"dopant": "Be", "codopant": "Ge", "share": 50}, "added_cations_1e14_per_cm2": {"Be": 3.63, "Ge": 3.63}, "method": "Learned potentials made this structure. NEP89 quenched the two films, and PET-MAD relaxed them, and then, with every mass set to 25 u, melted the middle of the stack at 5000 K, held it at 3200 K for 4.5 ps, cooled it to 1400 K in 9 ps and then to 100 K, and relaxed it. r²SCAN at 500 eV (PAW, Γ point, dipole correction) then relaxed it for up to 12 steps, towards 0.12 eV/Å. Atoms tagged 0 stayed where the potentials put them, and those tagged 2 moved as one body. The undoped stacks' and crystalline oxides' values were calculated beforehand in the DFT code, with the same PAW files. A threshold shift is the vacuum step of a blank, which is the same stack with a layer of HfO₂, less this stack's.", "check_against_measurements": "This method missed its check: for six elements, differences between mean shifts were 0.32 V off, where 0.25 was allowed and predicting no change gives 0.44. That supports a large change's direction, and not its size. The other quantities are unchecked. No measured shift was compared for Be. No measured shift was compared for Ge.", "limits": "There is no silicon channel, gate metal or fixed charge, and the layer was put at the interface by hand. The potentials have no explicit long-range electrostatics. PET-MAD's energies favour large dipoles more than r²SCAN's do, so it probably exaggerates differences between layers. The slab's free faces can set its gap. The melt's height is fixed by an assumed volume for each oxide, which the added thickness mostly repeats.", "note": "This is one small glass. Its step scatters from glass to glass by 0.6 to 1.2 V, depending on the layer, so only the mean of many is a prediction. A state's shares are as the DFT code divides it among the atoms, and another division would give other shares.", "zero_of_the_shifts": "The blank only adds HfO₂ to HfO₂, which should shift nothing, yet its vacuum step lies 0.26 ± 0.05 V from that of the stack with no layer, for an unknown cause. So the zero of these shifts is unsure by about that much, and those from the blank were mostly more negative than the measured ones.", "threshold_shift_of_all_cells_V": {"mean": 0.158, "standard_error": 0.072, "cells": 126, "mean_from_the_stack_with_no_layer": 0.423}, "r2SCAN": {"vacuum_step_hafnia_less_silica_eV": -0.512, "slab_gap_eV": 4.151, "highest_filled_state_shares": {"O": 0.94, "Si": 0.0, "Hf": 0.05, "Be": 0.0, "Ge": 0.0}, "lowest_empty_state_shares": {"O": 0.63, "Si": 0.13, "Hf": 0.13, "Be": 0.01, "Ge": 0.1}, "threshold_shift_V": -0.59, "largest_force_left_eV_per_angstrom": 0.079, "dopants": {"Be": {"effective_coordination_number": 3.17, "oxygen_bond_angstrom": 1.585, "share_of_its_oxygens_on_Si": 0.25, "share_of_its_oxygens_on_Hf": 0.83}, "Ge": {"effective_coordination_number": 3.98, "oxygen_bond_angstrom": 1.744, "share_of_its_oxygens_on_Si": 0.2, "share_of_its_oxygens_on_Hf": 0.73}}, "Si_O_Si_bridges": 44, "oxygens_on_one_Si": 8, "O_O_bonds": 0}, "structure_from_the_learned_potentials": {"cell_angstrom": [10.5, 10.5, 28.0], "elements": "O Si O Si O O Si Si O Si O Si O O O O Si O O O O Si Si O O O Si O O O O O Si O O O O Si O O O O Si O O Si Si Si O O O Si O O Si O O O O O O Si Si O O O O O Si Si Si Si O O O O O Hf O Hf O Hf O O O O Hf O O O Hf O O O Hf Hf O O O O O Hf O O O Hf O O O O O Hf Hf Hf Hf Hf Hf O O Hf O O O O Hf Hf O Hf O O Hf O Hf O O O O Hf Hf Hf O O O O O O Be Be O O O O O O O Be O Ge Ge Ge O Be O Ge", "tags": "11000111100000111010100001100110101010001001010000001100100111111111110012121112111122121221121111122122122212211212212221221212222211112212121111111111111111111111", "positions_angstrom": [[0.455, 0.135, 11.795], [4.897, 2.525, 12.47], [5.775, 4.204, 5.405], [0.482, 7.724, 6.048], [7.397, 4.171, 7.415], [2.944, 3.761, 9.795], [6.632, 1.149, 10.503], [4.652, 8.318, 11.491], [6.368, 3.443, 12.503], [7.151, 4.893, 5.968], [1.87, 5.605, 8.284], [2.647, 4.184, 8.294], [4.549, 8.046, 6.306], [10.038, 4.964, 7.28], [6.971, 2.411, 9.519], [6.763, 5.154, 10.257], [6.252, 6.587, 9.696], [0.224, 9.252, 5.504], [7.478, 7.695, 9.649], [6.677, 8.81, 7.419], [5.159, 1.525, 11.193], [1.114, 0.074, 5.956], [10.056, 5.0, 5.648], [2.691, 8.866, 8.209], [0.391, 0.531, 7.325], [1.281, 2.364, 11.214], [2.29, 3.598, 11.249], [0.072, 7.45, 7.624], [1.223, 1.496, 5.175], [10.135, 5.789, 9.838], [3.584, 3.462, 12.222], [8.544, 4.627, 5.144], [2.366, 9.339, 9.699], [0.797, 4.043, 5.168], [1.141, 8.526, 10.445], [3.434, 2.932, 5.459], [6.77, 10.294, 9.581], [5.918, 7.465, 6.937], [4.088, 4.281, 7.558], [10.306, 6.548, 5.166], [4.122, 7.718, 12.922], [8.363, 1.619, 7.51], [0.286, 5.98, 8.304], [3.912, 0.597, 16.681], [2.669, 10.062, 6.01], [7.138, 4.765, 11.787], [9.507, 0.617, 8.132], [7.537, 9.067, 8.765], [5.611, 6.534, 8.229], [2.092, 7.518, 5.996], [8.942, 9.605, 8.237], [4.738, 3.371, 6.362], [8.774, 4.272, 11.755], [9.927, 1.22, 9.596], [7.131, 2.637, 7.899], [1.788, 3.089, 7.422], [9.645, 8.656, 12.495], [5.706, 2.26, 7.132], [6.842, 6.506, 6.0], [8.141, 7.441, 14.555], [1.944, 0.393, 9.629], [0.754, 1.045, 10.514], [2.825, 7.918, 13.982], [4.999, 7.034, 10.602], [1.217, 4.752, 11.593], [3.652, 9.267, 10.69], [6.05, 8.972, 11.977], [2.385, 6.52, 14.6], [0.616, 9.052, 11.929], [10.179, 5.252, 11.402], [1.808, 2.898, 5.784], [3.081, 8.616, 6.644], [8.734, 9.894, 16.302], [2.039, 9.087, 22.852], [1.959, 10.467, 19.176], [5.539, 9.085, 22.848], [3.091, 8.362, 18.001], [9.57, 8.184, 17.004], [8.779, 4.042, 15.175], [3.79, 2.688, 22.414], [3.66, 5.473, 17.212], [2.203, 4.209, 17.374], [7.147, 1.701, 14.963], [5.347, 7.509, 15.392], [3.792, 4.157, 21.023], [7.292, 4.156, 21.032], [7.107, 2.903, 18.883], [2.048, 6.644, 22.796], [8.645, 6.448, 16.887], [0.289, 4.16, 21.035], [7.289, 2.683, 22.419], [9.831, 1.521, 14.333], [5.423, 10.495, 19.218], [9.039, 6.643, 22.803], [3.94, 6.594, 18.724], [0.216, 1.512, 18.641], [3.226, 9.033, 15.057], [8.156, 8.318, 18.488], [1.882, 5.606, 19.168], [2.043, 3.836, 22.844], [7.293, 1.431, 20.832], [7.287, 10.139, 18.486], [3.798, 6.685, 20.838], [0.282, 1.434, 20.837], [5.133, 2.736, 18.775], [5.542, 5.274, 21.32], [0.287, 9.406, 21.038], [7.292, 6.684, 20.841], [0.726, 5.402, 16.58], [3.788, 9.405, 21.031], [9.037, 3.834, 22.852], [9.352, 4.476, 17.093], [4.496, 8.867, 16.602], [3.791, 7.936, 22.425], [3.803, 1.348, 18.686], [0.289, 7.939, 22.432], [9.039, 5.275, 21.328], [0.404, 2.86, 16.683], [5.541, 1.391, 22.784], [7.29, 7.936, 22.428], [3.788, 1.43, 20.832], [9.153, 0.206, 19.234], [7.292, 9.403, 21.034], [5.541, 6.641, 22.798], [6.352, 7.654, 13.808], [0.288, 2.687, 22.422], [2.119, 2.57, 18.667], [5.54, 0.019, 21.315], [0.292, 6.686, 20.846], [9.037, 9.086, 22.856], [2.038, 0.022, 21.321], [5.537, 3.833, 22.845], [7.286, 6.452, 18.565], [5.592, 7.654, 18.053], [0.528, 7.984, 18.361], [6.236, 9.898, 16.652], [2.038, 1.395, 22.789], [9.038, 0.023, 21.322], [8.381, 2.721, 13.893], [2.042, 5.276, 21.322], [1.963, 1.211, 14.596], [9.036, 1.392, 22.795], [3.273, 3.17, 16.04], [5.592, 5.476, 19.315], [7.378, 1.446, 17.676], [1.69, 8.546, 12.994], [1.182, 6.416, 15.495], [1.761, 9.013, 18.502], [0.516, 0.321, 16.961], [0.14, 7.604, 15.221], [6.971, 9.711, 14.012], [4.634, 1.733, 13.868], [9.328, 5.698, 19.175], [7.367, 4.484, 17.733], [9.326, 3.012, 18.667], [6.949, 10.136, 12.546], [10.091, 6.142, 12.73], [0.542, 1.424, 15.601], [9.644, 7.446, 13.772], [3.516, 1.654, 15.281], [6.804, 6.007, 12.716], [0.37, 6.522, 19.25], [7.519, 0.882, 11.854], [7.36, 0.075, 15.496]]}, "structure_after_r2SCAN": {"cell_angstrom": [10.5, 10.5, 28.0], "elements": "O Si O Si O O Si Si O Si O Si O O O O Si O O O O Si Si O O O Si O O O O O Si O O O O Si O O O O Si O O Si Si Si O O O Si O O Si O O O O O O Si Si O O O O O Si Si Si Si O O O O O Hf O Hf O Hf O O O O Hf O O O Hf O O O Hf Hf O O O O O Hf O O O Hf O O O O O Hf Hf Hf Hf Hf Hf O O Hf O O O O Hf Hf O Hf O O Hf O Hf O O O O Hf Hf Hf O O O O O O Be Be O O O O O O O Be O Ge Ge Ge O Be O Ge", "tags": "11000111100000111010100001100110101010001001010000001100100111111111110012121112111122121221121111122122122212211212212221221212222211112212121111111111111111111111", "positions_angstrom": [[0.552, 0.233, 11.785], [5.041, 2.56, 12.415], [5.775, 4.204, 5.405], [0.482, 7.724, 6.048], [7.397, 4.171, 7.415], [3.015, 3.777, 9.781], [6.693, 1.152, 10.456], [4.854, 8.411, 11.424], [6.433, 3.512, 12.358], [7.151, 4.893, 5.968], [1.87, 5.605, 8.284], [2.647, 4.184, 8.294], [4.549, 8.046, 6.306], [10.038, 4.964, 7.28], [6.988, 2.444, 9.502], [6.902, 5.17, 10.197], [6.312, 6.581, 9.676], [0.224, 9.252, 5.504], [7.534, 7.685, 9.612], [6.677, 8.81, 7.419], [5.244, 1.502, 11.181], [1.114, 0.074, 5.956], [10.056, 5.0, 5.648], [2.691, 8.866, 8.209], [0.391, 0.531, 7.325], [1.239, 2.485, 11.093], [2.363, 3.614, 11.235], [0.072, 7.45, 7.624], [1.223, 1.496, 5.175], [10.19, 5.809, 9.854], [3.639, 3.387, 12.205], [8.544, 4.627, 5.144], [2.5, 9.401, 9.704], [0.797, 4.043, 5.168], [1.343, 8.591, 10.538], [3.434, 2.932, 5.459], [6.752, 10.314, 9.503], [5.918, 7.465, 6.937], [4.088, 4.281, 7.558], [10.306, 6.548, 5.166], [4.35, 7.956, 12.902], [8.363, 1.619, 7.51], [0.286, 5.98, 8.304], [4.393, 0.862, 16.684], [2.669, 10.062, 6.01], [7.247, 4.801, 11.737], [9.507, 0.617, 8.132], [7.537, 9.067, 8.765], [5.611, 6.534, 8.229], [2.092, 7.518, 5.996], [8.942, 9.605, 8.237], [4.738, 3.371, 6.362], [8.909, 4.319, 11.793], [9.96, 1.215, 9.576], [7.131, 2.637, 7.899], [1.788, 3.089, 7.422], [9.874, 8.707, 12.526], [5.706, 2.26, 7.132], [6.842, 6.506, 6.0], [8.312, 7.432, 14.506], [2.036, 0.45, 9.625], [0.806, 1.094, 10.468], [3.13, 8.231, 14.011], [5.101, 7.036, 10.631], [1.36, 4.826, 11.604], [3.876, 9.343, 10.567], [6.301, 9.0, 11.834], [2.752, 6.808, 14.608], [0.825, 9.178, 11.998], [10.315, 5.31, 11.423], [1.808, 2.898, 5.784], [3.081, 8.616, 6.644], [9.307, 10.049, 15.77], [2.543, 9.44, 22.803], [2.45, 10.796, 19.116], [6.043, 9.438, 22.799], [3.595, 8.676, 17.971], [10.083, 8.568, 16.94], [9.165, 4.313, 15.239], [4.294, 3.04, 22.365], [4.196, 5.717, 17.187], [2.708, 4.513, 17.327], [7.604, 1.84, 14.772], [5.639, 7.732, 15.371], [4.296, 4.51, 20.974], [7.796, 4.508, 20.984], [7.574, 3.286, 18.866], [2.552, 6.997, 22.748], [9.166, 6.802, 16.874], [0.793, 4.512, 20.987], [7.793, 3.036, 22.37], [10.309, 1.914, 14.257], [5.88, 10.838, 19.17], [9.543, 6.996, 22.755], [4.439, 6.889, 18.675], [0.676, 1.829, 18.611], [3.614, 9.34, 15.058], [8.623, 8.737, 18.324], [2.384, 5.947, 19.108], [2.547, 4.188, 22.795], [7.798, 1.783, 20.784], [7.729, 10.545, 18.458], [4.302, 7.038, 20.789], [0.786, 1.786, 20.789], [5.611, 3.086, 18.732], [6.046, 5.627, 21.272], [0.791, 9.758, 20.99], [7.796, 7.036, 20.793], [1.193, 5.63, 16.538], [4.292, 9.758, 20.983], [9.542, 4.187, 22.803], [9.827, 4.795, 17.125], [4.969, 9.185, 16.568], [4.295, 8.289, 22.376], [4.282, 1.698, 18.656], [0.793, 8.291, 22.383], [9.544, 5.628, 21.279], [0.819, 3.069, 16.691], [6.045, 1.744, 22.735], [7.794, 8.288, 22.379], [4.292, 1.783, 20.784], [9.628, 0.553, 19.189], [7.796, 9.755, 20.985], [6.045, 6.994, 22.749], [6.559, 7.74, 13.743], [0.792, 3.04, 22.373], [2.601, 2.894, 18.625], [6.044, 0.372, 21.266], [0.796, 7.039, 20.798], [9.542, 9.439, 22.807], [2.542, 0.375, 21.272], [6.041, 4.186, 22.796], [7.786, 6.837, 18.5], [6.072, 7.98, 17.988], [1.04, 8.313, 18.298], [6.786, 10.177, 16.589], [2.542, 1.748, 22.74], [9.542, 0.375, 21.273], [8.822, 3.052, 13.908], [2.547, 5.628, 21.273], [2.344, 1.386, 14.641], [9.54, 1.745, 22.746], [3.697, 3.403, 15.987], [6.106, 5.818, 19.27], [7.87, 1.819, 17.651], [1.959, 8.867, 13.066], [1.534, 6.636, 15.436], [2.262, 9.347, 18.44], [0.844, 0.522, 16.956], [0.436, 7.739, 15.135], [7.164, 9.79, 13.898], [4.954, 1.834, 13.857], [9.84, 6.055, 19.127], [7.852, 4.857, 17.716], [9.798, 3.361, 18.691], [7.16, 10.171, 12.425], [10.245, 6.184, 12.754], [0.908, 1.647, 15.598], [9.834, 7.509, 13.796], [3.897, 1.853, 15.283], [6.946, 6.048, 12.658], [0.868, 6.869, 19.201], [7.684, 0.888, 11.698], [7.802, 0.196, 15.263]]}, "run_times": ["melt and quench of 2 cells with the learned potential PET-MAD, 64 runs (164 atoms): 3,076 to 6,267 s each on 4 vCPUs (AMD EPYC).", "r²SCAN relaxation, 128 runs (164 atoms): 103 to 547 s each on 16 vCPUs (AMD EPYC, Intel Xeon).", "HSE06 single point, 4 runs (164 atoms): 415 to 1,285 s each on 16 vCPUs (AMD EPYC, Intel Xeon)."]}